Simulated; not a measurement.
{"formula": "Na3LiHf2Se6", "space_group": "C2/m", "property": "effective masses", "method": {"name": "r²SCAN without spin–orbit coupling or phonons, as the bare bands' conductivity masses, averaged over each edge's carriers at 300 K", "program": "The DFT code and BoltzTraP2 26.3.1", "known_error": "In our tests against HSE06 with spin–orbit coupling, r²SCAN's mean masses were 8% off for the electrons of 12 semiconductors and 13% off for the holes of nine, which were mostly too light."}, "notes": ["A carrier's mass is the harmonic mean over directions.", "The distance to the next band is the least at one k-point, among the states within 0.1 eV of the edge.", "Coordinates of k are in the reciprocal axes of the conventional cell.", "The remaining notes are on the crystal's structure and ground state.", "The gap in r²SCAN is typically 20 to 30% too narrow, by our tests.", "With spin–orbit coupling a gap in r²SCAN is usually too narrow, so it needn't be nearer the real one than the gap without."], "structure": {"cell": {"a": 6.805, "b": 11.792, "c": 7.219, "beta": 108.37}, "sites": [["Na", "2a", 0, 0, 0], ["Na", "4g", 0, 0.3387, 0], ["Li", "2d", 0, 0.5, 0.5], ["Hf", "4h", 0, 0.1677, 0.5], ["Se", "4i", 0.225, 0, 0.7192], ["Se", "8j", 0.2481, 0.3257, 0.7202]], "relaxed_in": "r²SCAN", "starting_structure": "a calculated one from the Alexandria database"}, "values": {"electron_mass_mₑ": 0.69, "electron_masses_by_direction_mₑ": {"along b": 0.51, "at 13° from [101]": 0.59, "at 10° from [10−1]": 1.4}, "electron_density_of_states_mass_mₑ": 0.81, "effective_density_of_conduction_states_at_300_K_per_cm3": 1.8e+19, "conduction_bottom_at": "zone-boundary point k = (0, 1, 0)", "distance_to_the_next_conduction_band_eV": 0.26, "hole_mass_mₑ": 0.7, "hole_masses_by_direction_mₑ": {"along a": 0.48, "along b": 0.5, "normal to the ab plane": 4.8}, "hole_density_of_states_mass_mₑ": 1.4, "effective_density_of_valence_states_at_300_K_per_cm3": 3.9e+19, "valence_top_at": "Γ", "distance_to_the_next_valence_band_eV": 0.0}, "ground_state": {"method": "r²SCAN", "program": "dft", "energy_above_hull_meV_per_atom": 0, "magnetic_order": "none"}, "run_times": {"this_property": ["r²SCAN single point with band energies, 6 runs (12 atoms, 36 k-points): from 7 s (bands at 64 k-points) to 23 s (bands at 262 k-points) on 16 vCPUs, summing to 93 s.", "BoltzTraP2, band interpolation and Boltzmann transport (12 atoms, 6 bands, 687 irreducible k-points): 30 s on 4 vCPUs (AMD EPYC).", "Together these used 27 vCPU-minutes."]}}